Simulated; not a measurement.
{"material": "amorphous B₅₃Si₃₂C₁₅ at 2.195 g/cm³", "family": "covalent amorphous films", "design": {"base": "B", "second": "Si", "second_percent": 32, "third": "C", "third_percent": 15, "fourth": null, "fourth_percent": 0, "packing": 89}, "nominal_atomic_percent": {"B": 53.0, "C": 15.0, "Si": 32.0}, "method": "One cell of this glass, which learned potentials quenched from the melt and DFT then relaxed. One cell's values scatter about the glass's. Springs hindered gas molecules from forming while it was hot, and where there is Si they also hinder any O from bonding to C or H. The density is an input. So fast a quench leaves far more dangling bonds than a real film has, and the composition may really crystallise or unmix. VASP then calculated the cells in r²SCAN+rVV10 at one k-point, without spin. A cell counts as relaxed if no force is over 0.15 eV/Å. A learned potential proposes how the ions follow a strain or a field, and directions in which it slides are pinned. That can leave one cell's modulus a fifth too high. The moduli are Voigt's averages, an upper bound. Neighbours are counted within 0.4 Å of the sum of their covalent radii but not across four-membered rings, and their means are over the atoms other than hydrogen. The mean bond length averages each kind of bond's median, and leaves out bonds to hydrogen. The formation energy is from the elements' crystals and molecules, whose runs had their own cutoff and k-meshes, with no correction. The electrons' responses are plain r²SCAN's. The spectrum is of independent electrons on a finer mesh, with the empty bands raised by HSE06's shift. The index is at 633 nm, from ε∞ in a finite field, with that spectrum's dispersion. A defect's absorption can pull a cell's index below √ε∞.", "check_against_measurements": {"summary": "Against measurements on deposited films, at their measured densities, this method's mean error, and its root-mean-square error in a change, were: Young's modulus 15% high and 31% (9 cases, and 4 with no value); index 31% high and 76% (10 cases, and 7 with no value); dielectric constant κ 4% low and 23% (13 cases, and 1 with no value). Over amorphous materials of all sorts, they were 1% high and 2% for 50 bond lengths, and 1% high and 13% for 53 coordination numbers. The index did no better than predicting no change. No formation energy or thermal conductivity was compared.", "properties": {"Young's modulus": {"bar": "missed, with an error in a change of 31%, against a bar of 22% and 143% for predicting no change", "least_change_taken_as_resolved": "37%"}, "dielectric constant κ": {"bar": "missed, with an error in a change of 23%, against a bar of 15% and 40% for predicting no change", "least_change_taken_as_resolved": "27%"}, "mean bond length": {"bar": "missed, with an error in a change of 2.7% among films, against a bar of 2% and 22% for predicting no change", "least_change_taken_as_resolved": "4%"}, "mean coordination number": {"bar": "missed, with an error in a change of 13% (15% among films), against a bar of 10% and 69% for predicting no change", "least_change_taken_as_resolved": "17%"}}, "failed": {"refractive index": "an error in a change of 76%, against a bar of 3.5% and 18% for predicting no change"}}, "atoms_in_the_cell": {"B": 54, "C": 15, "Si": 33}, "density_g_per_cm3": 2.195, "youngs_modulus_gpa": 177.2, "mean_coordination": 4.569, "mean_bond_length_angstrom": 1.929, "formation_energy_ev_per_atom": 0.334, "pressure_gpa": -7.423, "bulk_modulus_gpa": 91.284, "shear_modulus_gpa": 75.31, "failures": [], "structure_from_the_learned_potential": {"cubic_cell_side_angstrom": 10.855, "positions_angstrom": {"B": [[3.883, 5.372, 3.731], [2.231, 8.8, 2.223], [1.633, 3.652, 2.805], [4.754, 3.74, 10.257], [5.372, 2.14, 9.698], [3.08, 5.515, 1.187], [9.681, 10.715, 2.761], [8.194, 0.889, 2.393], [4.843, 4.717, 2.341], [7.239, 5.722, 3.36], [5.733, 0.28, 5.954], [10.345, 6.764, 2.731], [6.037, 5.653, 8.627], [4.813, 9.768, 6.083], [1.602, 10.509, 1.772], [4.422, 3.682, 3.843], [4.743, 2.693, 8.25], [8.489, 1.814, 0.986], [2.838, 2.669, 1.596], [9.851, 0.987, 0.427], [6.594, 3.368, 10.276], [9.693, 10.048, 1.002], [3.944, 7.754, 7.866], [8.822, 6.372, 3.292], [6.214, 0.022, 3.767], [3.147, 10.306, 2.204], [2.117, 5.387, 3.507], [2.776, 4.027, 4.335], [4.691, 8.103, 6.34], [9.825, 1.596, 2.164], [8.212, 10.037, 2.211], [1.428, 5.295, 1.932], [5.765, 0.091, 10.034], [5.825, 4.196, 7.72], [5.968, 5.089, 10.231], [10.066, 5.704, 4.15], [7.673, 0.569, 9.016], [5.821, 4.267, 6.0], [6.918, 5.323, 5.121], [6.178, 6.146, 0.776], [6.671, 2.768, 8.599], [8.229, 0.086, 0.637], [4.939, 0.935, 0.242], [8.82, 5.546, 9.255], [4.674, 1.809, 5.808], [3.886, 3.956, 0.886], [0.045, 0.286, 1.656], [4.727, 0.141, 4.753], [7.263, 4.587, 9.102], [3.799, 9.338, 7.326], [3.099, 2.593, 3.31], [2.103, 4.062, 0.961], [9.006, 4.486, 3.477], [0.762, 6.253, 3.967]], "C": [[3.884, 8.955, 2.052], [3.71, 2.032, 7.093], [7.045, 9.567, 3.295], [6.094, 7.724, 0.835], [3.046, 6.708, 0.09], [7.335, 2.863, 0.763], [7.717, 4.224, 4.263], [5.275, 3.109, 5.099], [4.69, 4.873, 9.042], [6.862, 1.308, 3.164], [7.33, 10.562, 10.16], [0.196, 6.19, 1.402], [4.429, 3.065, 2.24], [6.347, 5.333, 2.097], [7.817, 1.668, 8.017]], "Si": [[9.88, 4.862, 7.686], [6.07, 7.516, 7.96], [5.893, 1.961, 1.688], [8.756, 6.029, 5.794], [0.913, 8.18, 3.608], [10.834, 1.731, 9.668], [7.986, 4.387, 1.586], [1.433, 4.818, 8.112], [10.366, 9.828, 4.436], [2.728, 0.278, 7.392], [2.292, 3.353, 6.363], [9.648, 2.448, 7.731], [8.973, 7.643, 9.194], [5.682, 8.342, 2.693], [8.136, 8.06, 6.911], [7.539, 1.013, 6.219], [4.255, 8.136, 0.413], [10.758, 9.002, 10.393], [6.965, 2.566, 4.522], [1.557, 0.029, 9.548], [0.85, 3.814, 10.236], [8.096, 9.672, 5.156], [5.156, 6.759, 4.573], [4.697, 9.316, 9.236], [0.179, 2.334, 5.726], [3.009, 0.64, 3.89], [3.244, 6.18, 9.037], [1.231, 0.288, 5.463], [2.963, 0.881, 0.571], [10.593, 3.037, 3.388], [7.035, 8.613, 10.211], [9.878, 5.194, 0.173], [1.371, 7.562, 0.696]]}}, "structure_relaxed_by_dft": {"cubic_cell_side_angstrom": 10.855, "positions_angstrom": {"B": [[3.869, 5.372, 3.681], [2.247, 8.776, 2.224], [1.627, 3.637, 2.787], [4.761, 3.655, 10.25], [5.468, 2.125, 9.634], [3.163, 5.505, 1.195], [9.759, 10.641, 2.813], [8.172, 0.847, 2.396], [4.818, 4.721, 2.305], [7.2, 5.771, 3.329], [5.517, 0.306, 5.814], [10.367, 6.786, 2.722], [6.034, 5.652, 8.673], [4.504, 9.763, 5.828], [1.687, 10.667, 2.043], [4.398, 3.669, 3.831], [4.769, 2.812, 8.253], [8.525, 1.79, 1.008], [2.831, 2.652, 1.572], [9.925, 1.023, 0.467], [6.635, 3.336, 10.277], [9.789, 10.03, 1.057], [4.086, 7.755, 7.895], [8.8, 6.363, 3.33], [6.229, 10.855, 3.752], [3.206, 10.234, 2.042], [2.123, 5.43, 3.484], [2.774, 4.055, 4.322], [4.506, 8.084, 6.26], [9.834, 1.625, 2.187], [8.274, 10.011, 2.273], [1.373, 5.31, 1.96], [5.779, 0.261, 9.85], [5.858, 4.239, 7.694], [5.956, 5.034, 10.244], [10.072, 5.71, 4.149], [7.454, 0.534, 9.061], [5.819, 4.312, 5.973], [6.893, 5.349, 5.059], [6.169, 6.122, 0.758], [6.703, 2.807, 8.545], [8.256, 0.077, 0.684], [4.953, 0.884, 0.253], [8.818, 5.552, 9.277], [4.678, 1.899, 5.843], [3.89, 3.914, 0.871], [0.096, 0.346, 1.747], [4.556, 10.839, 4.556], [7.275, 4.582, 9.092], [3.886, 9.342, 7.278], [3.046, 2.603, 3.285], [2.094, 4.078, 0.955], [9.028, 4.464, 3.504], [0.765, 6.254, 3.915]], "C": [[3.933, 8.898, 2.046], [3.711, 2.085, 7.103], [7.064, 9.533, 3.334], [6.14, 7.707, 0.861], [3.099, 6.695, 0.086], [7.346, 2.839, 0.787], [7.742, 4.202, 4.281], [5.272, 3.14, 5.071], [4.688, 4.829, 9.02], [6.852, 1.287, 3.168], [7.38, 10.498, 10.241], [0.148, 6.202, 1.37], [4.415, 3.052, 2.236], [6.323, 5.332, 2.102], [7.766, 1.629, 7.999]], "Si": [[9.854, 4.847, 7.7], [6.142, 7.55, 8.161], [5.899, 1.948, 1.686], [8.76, 6.047, 5.814], [0.959, 8.201, 3.636], [10.845, 1.729, 9.674], [7.974, 4.359, 1.605], [1.421, 4.87, 8.114], [10.379, 9.808, 4.537], [2.74, 0.329, 7.388], [2.271, 3.436, 6.346], [9.617, 2.407, 7.751], [9.025, 7.656, 9.226], [5.731, 8.304, 2.715], [8.128, 8.04, 6.961], [7.374, 0.957, 6.248], [4.315, 8.119, 0.382], [10.824, 8.985, 10.407], [6.951, 2.539, 4.531], [1.588, 0.012, 9.512], [0.863, 3.82, 10.226], [8.1, 9.665, 5.228], [5.137, 6.771, 4.546], [4.73, 9.383, 9.255], [0.178, 2.367, 5.739], [2.81, 0.668, 3.815], [3.255, 6.168, 9.028], [1.201, 0.307, 5.53], [2.932, 0.86, 0.507], [10.595, 3.048, 3.401], [7.113, 8.597, 10.297], [9.851, 5.197, 0.164], [1.432, 7.545, 0.702]]}}, "run_times": ["melt and quenches on learned NEPs in LAMMPS, and an anneal on PET-MAD-S 1.6, 6 runs (98 to 102 atoms): 2,317 to 2,646 s each on 4 vCPUs (Intel Xeon).", "r²SCAN+rVV10 relaxation in VASP, 6 runs (98 to 102 atoms): 474 to 782 s each on 16 vCPUs (AMD EPYC, Intel Xeon).", "r²SCAN response to a field in VASP, with no result, 3 runs: 38 to 4,507 s each on 16 vCPUs (AMD EPYC, Intel Xeon).", "r²SCAN+rVV10 elastic constants in VASP, 6 runs (98 to 102 atoms): 626 to 1,416 s each on 16 vCPUs (AMD EPYC, Intel Xeon).", "HSE06 levels in VASP, 4 runs (98 to 102 atoms): 59 to 146 s each on 16 vCPUs (AMD EPYC, Intel Xeon).", "r²SCAN optical spectrum in VASP, 4 runs (98 to 102 atoms): 298 to 401 s each on 16 vCPUs (AMD EPYC, Intel Xeon).", "r²SCAN response to a field in VASP (102 atoms): 986 s on 16 vCPUs (Intel Xeon).", "r²SCAN+rVV10 force constants in VASP (102 atoms): 635 s on 16 vCPUs (AMD EPYC)."]}